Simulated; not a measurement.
{"formula": "K2AgZnCl5", "space_group": "Cmc2_1", "property": "orbital make-up of the electronic states", "method": {"name": "r²SCAN+rVV10, with Löwdin's projections of the states", "program": "our DFT code", "known_error": "In our tests on 61 crystals, our DFT code and VASP agreed within 0.05 eV on a centre and 1 point on a share nine times in ten, but another choice of orbitals often changes a share by 10 to 60% of itself, and typically moves a centre by 0.1 eV, or by 0.3 for an early metal's d and 0.7 for a metal's p."}, "notes": ["Our DFT code projects the states on free atoms' orbitals, made orthogonal by Löwdin's method, and our own script averages over energy, so counts and shares are approximate.", "A shell's centre is the mean energy of the middle 80% of its filled states, over all its element's atoms, and its marks are the means around their 10% and 90% points. Its count includes its share of the bonds, so a formally empty shell has one too.", "In our tests against measurement (in arXiv:1505.05245 and arXiv:2007.11150), r²SCAN put the d states of Zn and Cd 1.6 to 3.2 eV too high.", "Energies are from the valence-band top, and states are counted down to −12 eV, or −17 for K 3p, Zn 3d and Cl 3p. A shell may have gaps between its marks, so its centre is a mean and needn't be a level. Weight in a distant band can pull a mark far out, and the centre too.", "The shares of the highest filled and the lowest empty state are means over any states that are degenerate with them. Those within 0.3 eV can differ, since a flatter band nearby can outweigh that state.", "The remaining notes are on the crystal's structure and ground state.", "r²SCAN+rVV10 puts Cu's and Ag's filled d levels too high, so such a compound's gap is typically 1 to 2 eV too narrow, and can close."], "caution": "Some of these results are doubtful; see the notes after them.", "structure": {"cell": {"a": 3.961, "b": 18.058, "c": 12.556}, "sites": [["K", "4a", 0, 0.1317, 0], ["K", "4a", 0, 0.1249, 0.368], ["Ag", "4a", 0, 0.2273, 0.7131], ["Zn", "4a", 0, 0.4365, 0.1196], ["Cl", "4a", 0, 0.044, 0.713], ["Cl", "4a", 0, 0.2965, 0.3473], ["Cl", "4a", 0, 0.3164, 0.0612], ["Cl", "4a", 0, 0.3684, 0.6853], ["Cl", "4a", 0, 0.4974, 0.9631]], "relaxed_in": "r²SCAN+rVV10", "starting_structure": "a calculated one from the Alexandria database"}, "values": {"filled_shells": {"K 3p": {"electrons_per_atom": 6.0, "centre_eV": -12.27, "lower_mark_eV": -12.4, "upper_mark_eV": -12.1}, "Ag 4d": {"electrons_per_atom": 9.9, "centre_eV": -1.61, "lower_mark_eV": -3.1, "upper_mark_eV": -0.3}, "Zn 3d": {"electrons_per_atom": 10.0, "centre_eV": -6.53, "lower_mark_eV": -6.8, "upper_mark_eV": -5.4}, "Cl 3p": {"electrons_per_atom": 5.7, "centre_eV": -2.62, "lower_mark_eV": -4.4, "upper_mark_eV": -1.0}}, "shares_within_0.3_eV_of_the_valence_band_top_percent": {"Ag 4d": 52, "Cl 3p": 46, "the rest": 2}, "shares_within_0.3_eV_of_the_conduction_band_bottom_percent": {"Cl 3p": 15, "the rest": 85}, "shares_of_the_highest_filled_state_percent": {"Cl 3p": 51, "Ag 4d": 48, "the rest": 1}, "shares_of_the_lowest_empty_state_percent": {"Cl 3p": 12, "the rest": 88}}, "ground_state": {"method": "r²SCAN+rVV10", "program": "our DFT code", "energy_above_hull_meV_per_atom": 30, "magnetic_order": "none"}, "notes_on_the_results": {"notes": ["The highest energy at which K 3p holds most of the states is −12.01 eV, and the next band begins 5.10 eV above that.", "The rest of the states lies in shells that aren't named, such as most elements' outer s, or in no orbital, as between the atoms. At the conduction-band bottom it is so large that the named shells are a poor description. Most metals' empty p shells aren't projected on, so their neighbours' counts and shares take in part of that weight."]}, "run_times": {"this_property": ["Our DFT code, r²SCAN+rVV10 single point with density of states (18 atoms, 147 k-points, 980-point k-mesh for the density of states): 2.4 min on 16 vCPUs (Intel Xeon)."]}}